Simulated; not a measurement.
{"material": "amorphous SiO₂/largely crystalline HfO₂ with an oxide layer of 75% Lu and 25% Ti", "family": "dipole layers between amorphous silica and largely crystalline hafnia", "design": {"dopant": "Lu", "codopant": "Ti", "share": 25}, "added_cations_1e14_per_cm2": {"Lu": 5.44, "Ti": 1.81}, "method": "Learned potentials made this structure. NEP89 quenched the two films, and PET-MAD relaxed them, and then, with every mass set to 25 u, melted the middle of the stack at 5000 K, held it at 3200 K for 4.5 ps, cooled it to 1400 K in 9 ps and then to 100 K, and relaxed it. r²SCAN at 500 eV (PAW, Γ point, dipole correction) then relaxed it for up to 12 steps, towards 0.12 eV/Å. Atoms tagged 0 stayed where the potentials put them, and those tagged 2 moved as one body. The undoped stacks' and crystalline oxides' values were calculated beforehand in the DFT code, with the same PAW files. A threshold shift is the vacuum step of a blank, which is the same stack with a layer of HfO₂, less this stack's.", "check_against_measurements": "This method missed its check: for six elements, differences between mean shifts were 0.32 V off, where 0.25 was allowed and predicting no change gives 0.44. That supports a large change's direction, and not its size. The other quantities are unchecked. No measured shift was compared for Lu. Measured with Ti alone, in other stacks: about +0.25 V for 1 nm of its oxide (Maeng et al., Applied Physics Letters 96, 082905, 2010).", "limits": "There is no silicon channel, gate metal or fixed charge, and the layer was put at the interface by hand. The potentials have no explicit long-range electrostatics. PET-MAD's energies favour large dipoles more than r²SCAN's do, so it probably exaggerates differences between layers. The slab's free faces can set its gap. The melt's height is fixed by an assumed volume for each oxide, which the added thickness mostly repeats.", "note": "This is one small glass. Its step scatters from glass to glass by 0.6 to 1.2 V, depending on the layer, so only the mean of many is a prediction. A state's shares are as the DFT code divides it among the atoms, and another division would give other shares.", "zero_of_the_shifts": "The blank only adds HfO₂ to HfO₂, which should shift nothing, yet its vacuum step lies 0.26 ± 0.05 V from that of the stack with no layer, for an unknown cause. So the zero of these shifts is unsure by about that much, and those from the blank were mostly more negative than the measured ones. This layer's mean shift is negative from the blank and positive from the stack with no layer, so the calculation doesn't show which way it moves a threshold.", "threshold_shift_of_all_cells_V": {"mean": -0.221, "standard_error": 0.071, "cells": 128, "mean_from_the_stack_with_no_layer": 0.044}, "r2SCAN": {"vacuum_step_hafnia_less_silica_eV": -1.062, "slab_gap_eV": 3.384, "highest_filled_state_shares": {"O": 0.9, "Si": 0.03, "Hf": 0.01, "Lu": 0.06, "Ti": 0.0}, "lowest_empty_state_shares": {"O": 0.27, "Si": 0.0, "Hf": 0.06, "Lu": 0.02, "Ti": 0.65}, "threshold_shift_V": -0.304, "largest_force_left_eV_per_angstrom": 0.118, "dopants": {"Lu": {"effective_coordination_number": 5.4, "oxygen_bond_angstrom": 2.22, "share_of_its_oxygens_on_Si": 0.48, "share_of_its_oxygens_on_Hf": 0.56}, "Ti": {"effective_coordination_number": 3.88, "oxygen_bond_angstrom": 1.827, "share_of_its_oxygens_on_Si": 0.0, "share_of_its_oxygens_on_Hf": 0.62}}, "Si_O_Si_bridges": 41, "oxygens_on_one_Si": 14, "O_O_bonds": 0}, "structure_from_the_learned_potentials": {"cell_angstrom": [10.5, 10.5, 29.0], "elements": "O O O O O Si Si O Si Si Si Si O O O O O O Si O O O Si O Si Si O Si Si O O O O O O Si O O O O Si O O O O Si Si Si O O O Si Si Si O O O O O O O Si O O O Si O O Si Si O O Hf O O O Hf Hf O O O O Hf O O Hf O O Hf O Hf O O O Hf O O O O O Hf Hf O O O O O O O Hf O O O O O O O Hf Hf Hf Hf O O O O O Hf O O Hf Hf O O Hf Hf O O Hf Hf O Hf Hf O O Lu O Lu Ti O O O Lu Lu Ti O O Lu O O O O O O Lu O", "tags": "000111011101001011000011101100111010001100010100101011000010011110001111122112112121112111222211122221122222211211121122211122222212112112111221111111111111111111111", "positions_angstrom": [[0.65, 7.372, 8.638], [7.923, 1.244, 8.866], [8.606, 9.774, 5.853], [1.358, 1.54, 13.943], [3.018, 9.338, 10.476], [8.17, 6.616, 9.917], [7.054, 9.508, 6.296], [6.981, 6.447, 10.976], [7.891, 2.856, 9.232], [5.154, 2.597, 10.578], [3.577, 5.791, 7.228], [3.526, 8.103, 11.442], [9.646, 9.429, 8.161], [1.666, 3.479, 5.301], [8.803, 8.082, 10.064], [0.365, 2.667, 7.399], [10.028, 4.271, 12.45], [3.508, 6.541, 10.892], [6.63, 6.561, 7.031], [2.725, 1.775, 6.923], [2.504, 6.864, 6.629], [7.392, 6.573, 8.476], [1.311, 1.007, 15.607], [1.524, 0.883, 11.488], [0.106, 5.528, 11.56], [6.426, 0.661, 8.604], [5.427, 1.04, 9.912], [9.053, 3.073, 12.05], [10.016, 9.482, 6.593], [9.395, 3.806, 5.528], [6.463, 3.342, 9.906], [9.442, 5.681, 10.337], [5.141, 8.336, 11.679], [0.58, 0.2, 6.41], [7.362, 8.036, 13.095], [1.262, 1.297, 7.412], [8.175, 3.65, 7.842], [7.003, 2.709, 5.602], [7.836, 5.63, 15.094], [3.919, 3.744, 10.393], [0.353, 3.848, 6.253], [1.536, 0.612, 8.841], [5.041, 6.431, 7.32], [5.557, 6.022, 12.941], [3.737, 4.37, 6.482], [4.934, 5.179, 16.909], [5.783, 1.675, 5.911], [3.136, 2.977, 5.917], [8.939, 3.031, 10.433], [4.432, 2.27, 5.184], [10.492, 9.844, 13.168], [7.929, 3.869, 6.255], [2.97, 5.125, 10.234], [1.714, 10.326, 10.269], [6.676, 9.743, 7.869], [6.801, 7.912, 6.126], [5.627, 1.62, 7.546], [6.175, 0.134, 5.47], [5.054, 2.269, 12.174], [0.434, 5.36, 6.869], [0.163, 8.031, 6.176], [10.168, 8.493, 9.338], [0.486, 9.306, 10.426], [0.31, 6.766, 12.529], [8.556, 3.624, 17.549], [0.928, 6.899, 7.082], [2.892, 5.455, 8.66], [7.207, 5.324, 6.144], [6.299, 7.299, 12.153], [0.47, 0.784, 12.767], [1.482, 4.925, 10.847], [6.968, 3.94, 19.979], [8.352, 10.319, 19.724], [1.575, 0.1, 21.803], [10.319, 8.205, 23.813], [6.836, 10.223, 15.397], [6.536, 4.611, 13.989], [3.322, 1.516, 22.286], [1.627, 6.358, 18.005], [9.383, 8.963, 18.772], [6.823, 0.147, 23.758], [4.536, 0.548, 14.448], [10.32, 6.765, 22.289], [8.968, 6.24, 17.875], [3.321, 1.255, 20.114], [5.074, 10.48, 19.546], [5.07, 7.88, 21.999], [5.234, 1.534, 18.098], [3.266, 7.888, 18.5], [5.937, 4.318, 17.817], [5.071, 9.353, 23.388], [8.582, 5.351, 21.804], [3.321, 0.147, 23.759], [8.568, 7.877, 22.002], [10.414, 7.787, 17.688], [1.503, 8.891, 18.405], [6.747, 1.301, 20.191], [6.817, 8.206, 23.816], [5.071, 2.631, 21.996], [6.823, 5.396, 23.758], [5.072, 4.102, 23.386], [1.488, 5.041, 19.61], [2.65, 1.93, 15.99], [10.324, 5.396, 23.763], [3.322, 5.398, 23.761], [3.322, 8.207, 23.814], [8.582, 0.1, 21.804], [1.574, 5.35, 21.804], [10.324, 0.145, 23.761], [6.919, 2.559, 18.543], [5.176, 8.214, 15.144], [8.572, 2.628, 22.001], [2.158, 6.929, 15.543], [10.337, 0.983, 20.091], [8.454, 1.237, 18.282], [1.571, 7.878, 22.002], [5.33, 5.595, 15.437], [10.316, 2.264, 18.234], [3.32, 6.767, 22.288], [6.819, 6.767, 22.289], [1.572, 9.352, 23.388], [3.611, 4.292, 16.845], [6.85, 6.45, 20.155], [4.426, 9.453, 17.593], [5.076, 0.104, 21.803], [10.323, 2.956, 23.81], [8.572, 9.351, 23.388], [6.82, 2.957, 23.812], [1.574, 2.628, 21.999], [1.574, 4.102, 23.388], [8.621, 5.28, 19.749], [3.324, 2.956, 23.813], [10.431, 4.842, 15.656], [5.188, 5.287, 19.741], [6.821, 1.518, 22.288], [1.56, 1.197, 18.253], [3.467, 9.226, 19.97], [8.575, 4.102, 23.388], [1.721, 10.455, 19.743], [3.386, 6.594, 20.126], [1.846, 5.025, 16.109], [10.323, 1.515, 22.286], [5.073, 5.352, 21.802], [3.42, 4.116, 19.615], [3.792, 6.676, 14.212], [9.668, 7.986, 15.822], [6.356, 1.302, 13.695], [8.91, 5.051, 16.467], [9.593, 1.63, 12.523], [2.818, 8.102, 12.903], [4.724, 6.45, 17.92], [3.443, 2.537, 14.1], [3.233, 2.517, 18.116], [5.05, 9.863, 15.786], [5.641, 3.004, 14.697], [1.488, 9.921, 15.56], [0.816, 8.234, 14.136], [10.359, 6.447, 20.138], [10.497, 1.674, 16.29], [10.168, 3.881, 19.728], [2.827, 4.598, 14.348], [7.641, 3.226, 12.894], [6.66, 9.337, 19.511], [7.575, 8.165, 15.102], [1.306, 3.794, 17.882]]}, "structure_after_r2SCAN": {"cell_angstrom": [10.5, 10.5, 29.0], "elements": "O O O O O Si Si O Si Si Si Si O O O O O O Si O O O Si O Si Si O Si Si O O O O O O Si O O O O Si O O O O Si Si Si O O O Si Si Si O O O O O O O Si O O O Si O O Si Si O O Hf O O O Hf Hf O O O O Hf O O Hf O O Hf O Hf O O O Hf O O O O O Hf Hf O O O O O O O Hf O O O O O O O Hf Hf Hf Hf O O O O O Hf O O Hf Hf O O Hf Hf O O Hf Hf O Hf Hf O O Lu O Lu Ti O O O Lu Lu Ti O O Lu O O O O O O Lu O", "tags": "000111011101001011000011101100111010001100010100101011000010011110001111122112112121112111222211122221122222211211121122211122222212112112111221111111111111111111111", "positions_angstrom": [[0.65, 7.372, 8.638], [7.923, 1.244, 8.866], [8.606, 9.774, 5.853], [1.63, 1.372, 13.841], [3.1, 9.145, 10.282], [8.282, 6.536, 9.842], [7.054, 9.508, 6.296], [7.175, 6.19, 10.941], [7.937, 2.845, 9.223], [5.219, 2.56, 10.569], [3.577, 5.791, 7.228], [3.647, 7.978, 11.313], [9.646, 9.429, 8.161], [1.666, 3.479, 5.301], [8.84, 8.027, 10.075], [0.365, 2.667, 7.399], [10.009, 4.332, 12.37], [3.545, 6.374, 10.919], [6.63, 6.561, 7.031], [2.725, 1.775, 6.923], [2.504, 6.864, 6.629], [7.392, 6.573, 8.476], [1.58, 0.749, 15.454], [1.847, 0.732, 11.435], [0.187, 5.468, 11.396], [6.426, 0.661, 8.604], [5.448, 1.006, 9.916], [9.228, 3.001, 11.962], [10.016, 9.482, 6.593], [9.395, 3.806, 5.528], [6.528, 3.312, 9.927], [9.592, 5.619, 10.124], [5.287, 8.135, 11.44], [0.58, 0.2, 6.41], [7.443, 7.858, 12.966], [1.262, 1.297, 7.412], [8.175, 3.65, 7.842], [7.003, 2.709, 5.602], [7.98, 5.39, 14.871], [3.966, 3.644, 10.323], [0.353, 3.848, 6.253], [1.536, 0.612, 8.841], [5.041, 6.431, 7.32], [5.647, 5.828, 12.776], [3.737, 4.37, 6.482], [5.114, 4.884, 16.685], [5.783, 1.675, 5.911], [3.136, 2.977, 5.917], [9.049, 3.002, 10.356], [4.432, 2.27, 5.184], [10.645, 9.791, 13.071], [7.929, 3.869, 6.255], [3.01, 5.004, 10.198], [1.843, 10.216, 10.179], [6.676, 9.743, 7.869], [6.801, 7.912, 6.126], [5.627, 1.62, 7.546], [6.175, 0.134, 5.47], [5.192, 2.286, 12.174], [0.434, 5.36, 6.869], [0.163, 8.031, 6.176], [10.183, 8.496, 9.34], [0.542, 9.306, 10.395], [0.47, 6.75, 12.278], [8.752, 3.301, 17.273], [0.928, 6.899, 7.082], [2.892, 5.455, 8.66], [7.207, 5.324, 6.144], [6.402, 7.099, 12.018], [0.73, 0.686, 12.651], [1.528, 4.723, 10.771], [7.199, 3.616, 19.721], [8.578, 10.004, 19.469], [1.814, -0.242, 21.554], [10.558, 7.864, 23.564], [6.967, 9.967, 15.243], [6.645, 4.386, 13.804], [3.561, 1.175, 22.037], [1.847, 6.044, 17.775], [9.591, 8.64, 18.513], [7.062, -0.195, 23.508], [4.736, 0.31, 14.2], [10.559, 6.424, 22.04], [9.242, 5.902, 17.608], [3.557, 0.938, 19.866], [5.305, 10.161, 19.294], [5.309, 7.538, 21.75], [5.457, 1.227, 17.838], [3.474, 7.578, 18.289], [6.141, 4.022, 17.568], [5.31, 9.011, 23.139], [8.821, 5.01, 21.554], [3.56, -0.194, 23.51], [8.807, 7.536, 21.752], [10.639, 7.486, 17.429], [1.709, 8.571, 18.198], [6.977, 0.978, 19.936], [7.056, 7.864, 23.566], [5.31, 2.29, 21.747], [7.062, 5.054, 23.509], [5.31, 3.761, 23.137], [1.705, 4.729, 19.378], [2.942, 1.611, 15.846], [10.563, 5.055, 23.514], [3.56, 5.056, 23.512], [3.561, 7.866, 23.564], [8.821, -0.242, 21.554], [1.812, 5.008, 21.555], [10.562, -0.196, 23.512], [7.138, 2.242, 18.284], [5.301, 7.973, 14.929], [8.81, 2.287, 21.752], [2.234, 6.69, 15.336], [10.564, 0.655, 19.849], [8.683, 0.924, 18.032], [1.81, 7.536, 21.753], [5.47, 5.378, 15.226], [10.535, 1.954, 18.018], [3.559, 6.426, 22.039], [7.058, 6.425, 22.04], [1.81, 9.011, 23.139], [3.786, 4.012, 16.617], [7.086, 6.127, 19.898], [4.61, 9.16, 17.371], [5.315, -0.238, 21.554], [10.562, 2.614, 23.561], [8.811, 9.01, 23.139], [7.058, 2.615, 23.563], [1.813, 2.287, 21.75], [1.813, 3.76, 23.139], [8.845, 4.965, 19.501], [3.562, 2.614, 23.563], [10.617, 4.496, 15.392], [5.419, 4.969, 19.497], [7.059, 1.177, 22.038], [1.779, 0.888, 18.024], [3.7, 8.914, 19.743], [8.814, 3.76, 23.138], [1.952, 10.14, 19.503], [3.602, 6.283, 19.895], [2.004, 4.767, 15.919], [10.562, 1.174, 22.037], [5.311, 5.011, 21.553], [3.645, 3.82, 19.383], [3.886, 6.46, 14.01], [9.832, 7.754, 15.587], [6.601, 1.082, 13.65], [9.098, 4.725, 16.197], [9.966, 1.636, 12.336], [3.004, 8.056, 12.798], [4.928, 6.154, 17.698], [3.676, 2.335, 13.962], [3.465, 2.211, 17.914], [5.158, 9.612, 15.569], [5.9, 2.776, 14.673], [1.763, 9.665, 15.377], [0.966, 8.108, 13.952], [10.59, 6.128, 19.893], [10.727, 1.388, 16.077], [10.372, 3.561, 19.498], [3.0, 4.384, 14.152], [7.826, 2.963, 12.826], [6.889, 9.025, 19.207], [7.701, 7.888, 14.966], [1.51, 3.491, 17.656]]}, "run_times": ["melt and quench of 2 cells with the learned potential PET-MAD, 64 runs (165 atoms): 2,186 to 5,502 s each on 4 vCPUs (AMD EPYC, Intel Xeon).", "r²SCAN relaxation, 128 runs (165 atoms): 105 to 862 s each on 16 vCPUs (AMD EPYC, Intel Xeon).", "HSE06 single point, 4 runs (165 atoms): 472 to 562 s each on 16 vCPUs (AMD EPYC)."]}